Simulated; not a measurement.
{"formula": "RhF3", "space_group": "Pnma", "property": "elastic stiffness", "method": {"name": "r²SCAN, from the stresses under strains of about 1% with the atoms relaxed, at 0 K", "program": "dft", "known_error": "In our tests of r²SCAN on semiconductors and insulators without moments, the bulk modulus was typically 6% from the measured one (167 crystals), and the shear modulus 4%, mostly too high (57)."}, "notes": ["The constants are the independent ones, in Voigt's notation, with x along a and y in the plane of a and b.", "The first three moduli are a polycrystal's, as Hill's means of Reuss's and Voigt's bounds, and they give the sound speeds and the Debye temperature. The hydrostatic bulk modulus is a single crystal's, in the limit of zero pressure. The minimum conductivity is Cahill's estimate of what vibrations alone would carry in the same solid fully disordered, at high temperature, and isn't the crystal's.", "An elastically stable crystal can still have unstable vibrations.", "The remaining notes are on the crystal's structure and ground state.", "In our tests on compounds of Rh, Ir, Pd, Pt or Au with oxygen or a halogen, the gap in r²SCAN was typically 30 to 50% narrower than HSE06's, which may itself be too wide."], "caution": "Some of these results are doubtful; see the notes after them.", "structure": {"cell": {"a": 5.337, "b": 7.332, "c": 4.942}, "sites": [["Rh", "4a", 0, 0, 0], ["F", "4c", 0.0468, 0.25, 0.1474], ["F", "8d", 0.1768, 0.0715, 0.6645]], "relaxed_in": "r²SCAN", "starting_structure": "a calculated one from the Alexandria database"}, "values": {"bulk_modulus_GPa": 66.1, "shear_modulus_GPa": 33.8, "young_modulus_GPa": 86.7, "poisson_ratio": 0.28, "elastically_stable": true, "elastic_constants_GPa": {"C11": 119, "C12": 10.8, "C13": 73.6, "C22": 204, "C23": 7.4, "C33": 95.9, "C44": 17.6, "C55": 95.7, "C66": 10.2}, "density_g_per_cm3": 5.49, "hydrostatic_bulk_modulus_GPa": 65.3, "bulk_modulus_bounds_GPa": [65.3, 67.0], "shear_modulus_bounds_GPa": [21.1, 46.5], "universal_anisotropy_index": 6.0, "bulk_over_shear_modulus": 1.95, "young_moduli_along_x_y_z_GPa": [62.6, 203, 50.5], "linear_compressibilities_along_x_y_z_per_TPa": [3.34, 4.45, 7.52], "longitudinal_sound_speed_km_per_s": 4.5, "transverse_sound_speed_km_per_s": 2.48, "mean_sound_speed_km_per_s": 2.77, "debye_temperature_K": 359, "minimum_lattice_thermal_conductivity_W_per_m_K": 1.0}, "ground_state": {"method": "r²SCAN", "program": "dft", "energy_above_hull_meV_per_atom": 16, "magnetic_order": "none"}, "notes_on_the_results": {"notes": ["The crystal is so anisotropic that its polycrystal's shear modulus, and what follows from that, is only a rough guide.", "The remaining notes are on the crystal's structure and ground state.", "The crystal lies 16 meV per atom above another structure of this formula, a measured one (COD 2310599) in space group R-3c."]}, "run_times": {"this_property": ["r²SCAN relaxation in a fixed cell for the elastic constants, 7 runs (16 atoms, 96 k-points): from 10 s to 18 s (both of those: 3 steps) on 16 vCPUs (Intel Xeon), summing to 93 s."]}}